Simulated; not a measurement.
{"formula": "TlRa2Ca3Cu4O11", "space_group": "Pmm2", "property": "orbital make-up of the electronic states", "method": {"name": "r²SCAN, with Löwdin's projections of the states", "program": "our DFT code", "known_error": "In our tests on 61 crystals, our DFT code and VASP agreed within 0.05 eV on a centre and 1 point on a share nine times in ten, but another choice of orbitals often changes a share by 10 to 60% of itself, and typically moves a centre by 0.1 eV, or by 0.3 for an early metal's d and 0.7 for a metal's p."}, "notes": ["Our DFT code projects the states on free atoms' orbitals, made orthogonal by Löwdin's method, and our own script averages over energy, so counts and shares are approximate.", "A shell's centre is the mean energy of the middle 80% of its filled states, over all its element's atoms, and its marks are the means around their 10% and 90% points. Its count includes its share of the bonds, so a formally empty shell has one too.", "What a shell has below the lowest energy that is counted, as in the 2s bands of N, O and F, is left out, so its count can be short.", "Energies are from the Fermi level, and states are counted down to −12 eV, or −17 for Tl 6s. A shell may have gaps between its marks, so its centre is a mean and needn't be a level. Weight in a distant band can pull a mark far out, and the centre too.", "Densities of states are of both spins, and are converged to about 5%, except beside narrow peaks and in dips. Those at the Fermi level are averaged over about 0.1 eV, so beside a steep edge they take in its tail.", "The rest of the states lies in shells that aren't named, such as most elements' outer s, or in no orbital, as between the atoms. Most metals' empty p shells aren't projected on, so their neighbours' counts and shares take in part of that weight.", "The empty d shells of Ra and Ca are projected on for the shares, and not for the counts.", "The d shells of Ra and Ca are wide enough to take in part of the neighbours' states, so their weight at the Fermi level can be too high.", "These states are calculated without spin–orbit coupling, which would split Tl 6p.", "The remaining notes are on the crystal's structure and ground state.", "Nearly all the compounds of Ra from which the hull is built are copies of like elements' compounds, so a missing competing phase is likelier than usual.", "r²SCAN binds monovalent Cu in oxides too weakly against divalent Cu and the metal, by about 0.1 eV for each Cu atom in our test against measurement. So it makes Cu₂O unstable against CuO and Cu, though the real one is stable.", "Without a U, r²SCAN can turn an insulating oxide or halide with moments into a metal.", "r²SCAN can give a metal moments that are too large, or that the real one lacks, and can choose the wrong order."], "structure": {"cell": {"a": 3.822, "b": 19.587, "c": 3.836}, "sites": [["Tl", "1a", 0, 0, 0.0021], ["Ra", "2h", 0.5, 0.1406, 0.4352], ["Ca", "1d", 0.5, 0.5, 0.4359], ["Ca", "2h", 0.5, 0.3338, 0.4358], ["Cu", "2g", 0, 0.2554, 0.9355], ["Cu", "2g", 0, 0.4189, 0.9359], ["O", "1c", 0.5, 0, 0.3447], ["O", "2g", 0, 0.1063, 0.9238], ["O", "2g", 0, 0.2608, 0.4355], ["O", "2g", 0, 0.4199, 0.4359], ["O", "2h", 0.5, 0.2614, 0.9361], ["O", "2h", 0.5, 0.4201, 0.9359]], "relaxed_in": "r²SCAN", "starting_structure": "a guess, made by putting other elements into another crystal's structure, with its cell estimated from like compounds, by learned potentials and a fit to DFT's volumes"}, "values": {"filled_shells": {"Tl 6s": {"electrons_per_atom": 0.9, "centre_eV": -4.9, "lower_mark_eV": -6.3, "upper_mark_eV": -4.2}, "Tl 6p": {"electrons_per_atom": 0.8, "centre_eV": -2.21, "lower_mark_eV": -6.4, "upper_mark_eV": -1.0}, "Cu 3d": {"electrons_per_atom": 9.2, "centre_eV": -2.79, "lower_mark_eV": -4.9, "upper_mark_eV": -1.0}, "O 2p": {"electrons_per_atom": 5.2, "centre_eV": -2.37, "lower_mark_eV": -5.3, "upper_mark_eV": -0.5}}, "states_at_the_fermi_level_per_eV_per_atom": 0.17, "mean_states_per_eV_per_atom_in_ranges_from_the_fermi_level": {"−1.5 to 0 eV": 1.05, "−0.3 to 0 eV": 0.41, "0 to 0.3 eV": 0.12, "0 to 1.5 eV": 0.1}, "shares_at_the_fermi_level_percent": {"O 2p": 62, "Cu 3d": 28, "Ra 6d": 1, "the rest": 8}, "states_at_the_fermi_level_per_eV_per_atom_of_its_element": {"Tl 6s": 0.003, "Tl 6p": 0.01, "Ra 6d": 0.009, "Ca 3d": 0.003, "Cu 3d": 0.25, "O 2p": 0.2}}, "ground_state": {"method": "r²SCAN", "program": "our DFT code", "energy_above_hull_meV_per_atom": 30, "magnetic_order": "antiferromagnetic"}, "notes_on_the_results": {"notes": ["Within 1.5 eV of the Fermi level the density of states, per eV and atom and averaged over about 0.1 eV, is highest (1.35) at −1.20 eV. It stays above half of that from −2.23 to −0.28 eV, which reaches beyond those 1.5 eV. Within 1.5 eV of the Fermi level it is lowest (0.074) at +0.80 eV.", "The remaining notes are on the crystal's structure and ground state.", "One compound that might be among its lowest competing phases, Tl₇Ra₈Ca₈Cu₁₂O₃₉ (structure by analogy, space group I4/mmm, with 74 atoms in its primitive cell), went uncalculated, so the energy above the hull may be too low."]}, "run_times": {"this_property": ["Our DFT code, r²SCAN single point with density of states, 2 runs (42 atoms, 147 k-points, 576-point k-mesh for the density of states, spin-polarised): 20 to 21 min each on 16 vCPUs (Intel Xeon).", "Of these, the runs added for the analysis of the shells (methods run: r²SCAN) used 5.3 vCPU-hours.", "Of these, the runs added for the analysis of the Fermi level (methods run: r²SCAN) used 5.6 vCPU-hours.", "A calculation may also rest on runs that weren't added for it."]}}